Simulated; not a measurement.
{"formula": "MoO(PO4)", "space_group": "Cc", "property": "Bader charges", "method": {"name": "r²SCAN+U (U = 2.7 eV on Mo), with Bader's analysis of the density", "program": "our DFT code", "known_error": "In our tests on over 100 crystals, our DFT code's and VASP's mean charges of an element differed by 0.01 e in the median, and by about 0.3 e at most, in perchlorates, where our DFT code's match a calculation with all the electrons."}, "notes": ["Sites are numbered by element in the order of the structure's list, and are given only where an element's atoms differ by 0.05 e or more.", "A Bader charge is not an oxidation state: in a salt it's usually smaller, and in an alloy it also counts how the atoms share the space.", "Our own script averages the atoms' charges, and gives any maximum of the density on a bond between two like atoms of a non-metal or metalloid to those atoms.", "The remaining notes are on the crystal's structure and ground state.", "The gap in r²SCAN+U may be too narrow, but a U on Mo or W can also open a gap in a crystal that is really a metal.", "r²SCAN+U can choose the wrong magnetic order, or give one to a crystal that really has none.", "A U can give moments to a compound with one d electron that really has none, as it does the metal SrVO₃, and VO₂, whose ions really pair."], "caution": "The crystal's structure or ground state is in some doubt; see the notes after the results.", "values": {"mean_charges_e": {"Mo": 2.73, "P": 3.9, "O": -1.33}, "charges_of_unlike_sites_e": {"O1": -1.44, "O2": -1.43, "O3": -0.88, "O4": -1.43, "O5": -1.45}, "mean_basin_volumes_Å3": {"Mo": 9.8, "P": 2.7, "O": 14.8}}, "structure": {"cell": {"a": 7.456, "b": 7.125, "c": 7.38, "beta": 117.78}, "sites": [["Mo", "4a", 0, 0.2311, 0], ["P", "4a", 0.2071, 0.3667, 0.7092], ["O", "4a", 0.0513, 0.4933, 0.5417], ["O", "4a", 0.1019, 0.2342, 0.7935], ["O", "4a", 0.2131, 0.1681, 0.212], ["O", "4a", 0.3104, 0.2391, 0.6181], ["O", "4a", 0.3667, 0.4866, 0.8818]], "relaxed_in": "r²SCAN+U (U = 2.7 eV on Mo)", "starting_structure": "a calculated one from the Materials Project"}, "ground_state": {"method": "r²SCAN+U", "program": "our DFT code", "energy_above_hull_meV_per_atom": 6, "magnetic_order": "antiferromagnetic"}, "notes_on_the_results": {"notes": ["The remaining notes are on the crystal's structure and ground state.", "The crystal lies 6 meV per atom above another structure of this formula, one from the Materials Project in space group P4/n."]}, "run_times": {"this_property": ["Our DFT code, r²SCAN+U single point with Bader charges (28 atoms, 120 k-points, spin-polarised): 49 s on 16 vCPUs (AMD EPYC)."]}}